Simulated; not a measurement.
{"formula": "K3PaCl7", "space_group": "Cm", "property": "effective masses", "method": {"name": "r²SCAN+rVV10 without spin–orbit coupling or phonons, as the bare bands' conductivity masses, averaged over each edge's carriers at 300 K", "program": "The DFT code and BoltzTraP2 26.3.1"}, "notes": ["A carrier's mass is the harmonic mean over directions.", "The distance to the next band is the least at one k-point, among the states within 0.1 eV of the edge.", "A density-of-states mass is that of one band with both spins which would hold as many carriers.", "The moments are held in their order, which a real crystal may have lost at 300 K. Another order, even of nearly the same energy, can halve or double a heavy mass.", "Values are capped at 50 mₑ. A heavier mass is only rough, and the interpolation's noise can make it far too light.", "In reality an actinide's 5f bands are much changed by spin–orbit coupling and by correlation, which are left out, so the figures for any edge that is made of them are only a rough guide.", "Coordinates of k are in the reciprocal axes of the conventional cell.", "The remaining notes are on the crystal's structure and ground state.", "Few compounds of Pa have been made, so a missing competing phase is likelier than usual.", "A partly filled 5f shell has several states in r²SCAN, and a calculation can end in one that is up to 0.1 eV per atom above the lowest, with another gap and another ranking of the magnetic orders.", "r²SCAN puts the filled 5f levels of protactinium too high and the empty ones too low, so the real gap may be much wider than r²SCAN's, as it was by 1.5 to 2 eV in our tests of three dioxides.", "With spin–orbit coupling a gap in r²SCAN+rVV10 is usually too narrow, so it needn't be nearer the real one than the gap without.", "r²SCAN+rVV10 can choose the wrong magnetic order, or give one to a crystal that really has none."], "caution": "Some of these results are doubtful; see the notes after them.", "values": {"electron_mass_mₑ": "over 50", "electron_masses_by_direction_mₑ": {"at 14° from the normal to the ab plane": 41, "along b": 45, "at 14° from a": "over 50"}, "electron_density_of_states_mass_mₑ": 15, "effective_density_of_conduction_states_at_300_K_per_cm3": 1.5e+21, "conduction_bottom_at": "zone-boundary point k = (1, 0, −0.5)", "distance_to_the_next_conduction_band_of_its_spin_eV": 0.0, "distance_to_the_conduction_bottom_of_the_other_spin_eV": 0.47, "hole_mass_mₑ": "over 50", "hole_masses_by_direction_mₑ": {"at 6° from the normal to the ab plane": "over 50", "along b": "over 50", "at 6° from a": "over 50"}, "hole_density_of_states_mass_mₑ": 21, "effective_density_of_valence_states_at_300_K_per_cm3": 2.4e+21, "valence_top_at": "zone-boundary point k = (1, 0, −0.5)", "distance_to_the_next_valence_band_of_its_spin_eV": 2.15, "distance_to_the_valence_top_of_the_other_spin_eV": 2.16}, "structure": {"cell": {"a": 10.536, "b": 9.779, "c": 8.093, "beta": 125.68}, "sites": [["K", "2a", 0, 0, 0], ["K", "4b", -0.0035, 0.2763, 0.4095], ["Pa", "2a", 0.4464, 0, 0.8566], ["Cl", "2a", 0.143, 0, 0.476], ["Cl", "2a", 0.3033, 0, 0.0425], ["Cl", "2a", 0.6367, 0, 0.7399], ["Cl", "4b", 0.1453, 0.3264, 0.1639], ["Cl", "4b", 0.3785, 0.2575, 0.6913]], "relaxed_in": "r²SCAN+rVV10", "starting_structure": "a calculated one from the Alexandria database"}, "ground_state": {"method": "r²SCAN+rVV10", "program": "dft", "energy_above_hull_meV_per_atom": 28, "magnetic_order": "ferromagnetic", "kind_of_order_is_decided_in_this_method": false}, "notes_on_the_results": {"notes": ["Electrons, whose edge lies at the zone-boundary point k = (1, 0, −0.5): 40.6 mₑ at 14° from the normal to the ab plane, 44.6 along b and 160 at 14° from a, with a harmonic mean of 56. Their density-of-states mass, that of one band with both spins which would hold as many carriers as all their valleys do, is 15.2 mₑ. At the edge's own wavevector, the next band of its spin lies 0.07 eV higher. Among the states within 0.1 eV of the edge, that vertical distance falls to zero. The other spin's edge lies about 0.47 eV higher.", "Holes, whose edge lies at the zone-boundary point k = (1, 0, −0.5): 970 mₑ at 6° from the normal to the ab plane, 2100 along b and 8600 at 6° from a, with a harmonic mean of 1800. Their density-of-states mass, that of one band with both spins which would hold as many carriers as all their valleys do, is 21.1 mₑ. At the edge's own wavevector, the next band of its spin lies 2.38 eV lower. Among the states within 0.1 eV of the edge, that vertical distance falls to about 2.15 eV. The other spin's edge lies about 2.16 eV lower.", "HSE06 puts the conduction bottom at zone-boundary point k = (0.5, 0.5, 0), so the electrons' masses may differ from these.", "HSE06 puts the valence top at zone-boundary point k = (0.5, 0.5, 0), so the holes' masses may differ from these.", "The gap of these bands, 1.11 eV, is well under HSE06's, 3.27, so their edges may be other states than the real ones, or have other shapes.", "The remaining notes are on the crystal's structure and ground state.", "The ground state's moments on protactinium are the spins alone, without the orbital moments that spin–orbit coupling brings. The real moments on protactinium, and their order, may be quite different, or they may vanish.", "The magnetic order is undecided, since the lowest states are too close to rank with confidence. The spins lie 7.2 Å or more apart and hardly couple, so they would be paramagnetic at all but the lowest temperatures."], "on_the_method": {"known_error": "We have no test on magnets or on bands as narrow as its electrons' and holes', whose masses depend strongly on the functional, and whose real carriers often hop as small polarons."}}, "run_times": {"this_property": ["r²SCAN+rVV10 single point with band energies, 4 runs (11 atoms, 128 k-points, spin-polarised): from 28 s (bands at 33 k-points) to 62 s (bands at 320 k-points) on 16 vCPUs (Intel Xeon), summing to 2.8 min.", "BoltzTraP2, band interpolation and Boltzmann transport (11 atoms, 6 bands, 53 irreducible k-points): 4 s on 4 vCPUs (Intel Xeon).", "Together these used 45 vCPU-minutes."]}}